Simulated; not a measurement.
{"formula": "Bi3ScSe6", "space_group": "P2_1/m", "property": "dielectric response", "method": {"name": "r²SCAN perturbation theory for the field, and r²SCAN+rVV10 finite displacements for the vibrations, at 0 K", "program": "dft", "known_error": "In our tests of r²SCAN on salts of Pb or Bi, without spin–orbit coupling, the static permittivity was typically 17% from the measured one and up to 68% (12 crystals), and the electronic permittivity was typically 26% too low where it was over 10 (6 crystals)."}, "notes": ["The indices and the reflectance, at normal incidence, hold well below the gap and above the vibrations, and the polarisability is by Clausius and Mossotti's relation. A single permittivity is a mean over directions, and the single index and the reflectance follow from the mean electronic permittivity. The principal indices are listed lowest first, and the birefringence is their spread.", "Tensors have x along a and y in the plane of a and b, and a Born tensor is that of the atom at its site's listed position, with a row for each direction of the field. An element's sites are numbered in the structure's order.", "The listed frequencies are harmonic, at Γ and transverse, with each degenerate set given once. Stability away from Γ wasn't calculated.", "The remaining notes are on the crystal's structure and ground state.", "The ground state's band edges weren't searched for again with spin–orbit coupling, so its gap with that may be too wide. The ground state's two gaps alone don't show whether spin–orbit coupling has inverted the bands.", "Without spin–orbit coupling, the gap in r²SCAN+rVV10 of a compound of Pb, Bi or Po can be far wider than the real one, as it is in PbTe and Bi₂Te₃.", "With spin–orbit coupling a gap in r²SCAN+rVV10 is usually too narrow, unless the bands are inverted, so it needn't be nearer the real one than the gap without."], "caution": "Some of these results are doubtful; see the notes after them.", "structure": {"cell": {"a": 11.998, "b": 4.002, "c": 11.853, "beta": 106.01}, "sites": [["Bi", "2e", 0.018, 0.25, 0.3062], ["Bi", "2e", 0.4102, 0.25, 0.8518], ["Bi", "2e", 0.6626, 0.25, 0.5791], ["Sc", "2e", 0.8193, 0.25, 0.9659], ["Se", "2e", 0.0402, 0.25, 0.9043], ["Se", "2e", 0.2102, 0.25, 0.2216], ["Se", "2e", 0.3768, 0.25, 0.0726], ["Se", "2e", 0.4082, 0.25, 0.5886], ["Se", "2e", 0.7534, 0.25, 0.1869], ["Se", "2e", 0.8786, 0.25, 0.5279]], "relaxed_in": "r²SCAN+rVV10", "starting_structure": "a calculated one from the Alexandria database"}, "values": {"static_permittivity": 47.5, "electronic_permittivity": 13.6, "ionic_permittivity": 33.9, "refractive_index": 3.68, "principal_refractive_indices": [3.532, 3.681, 3.831], "birefringence": 0.299, "reflectance_below_the_gap": 0.328, "electronic_polarisability_Å3_per_formula_unit": 52.7, "static_permittivity_tensor": [[47.8, 0, 10.4], [0, 57.9, 0], [10.4, 0, 36.8]], "electronic_permittivity_tensor": [[14.7, 0, 0.1], [0, 13.6, 0], [0.1, 0, 12.5]], "born_charges_e": [{"site": "Bi1", "mean": 4.92, "tensor": [[4.58, 0, 1.15], [0, 5.26, 0], [0.51, 0, 4.92]]}, {"site": "Bi2", "mean": 4.29, "tensor": [[3.61, 0, -0.01], [0, 5.03, 0], [0.03, 0, 4.24]]}, {"site": "Bi3", "mean": 4.76, "tensor": [[5.79, 0, 1.68], [0, 5.22, 0], [2.69, 0, 3.27]]}, {"site": "Sc", "mean": 4.58, "tensor": [[4.98, 0, -0.4], [0, 5.25, 0], [-0.18, 0, 3.5]]}, {"site": "Se1", "mean": -3.48, "tensor": [[-2.85, 0, -1.06], [0, -4.45, 0], [-1.21, 0, -3.13]]}, {"site": "Se2", "mean": -3.04, "tensor": [[-1.95, 0, -0.2], [0, -3.37, 0], [0.19, 0, -3.81]]}, {"site": "Se3", "mean": -3.29, "tensor": [[-4.38, 0, -0.42], [0, -3.34, 0], [-0.15, 0, -2.16]]}, {"site": "Se4", "mean": -3.2, "tensor": [[-2.81, 0, -0.55], [0, -3.41, 0], [-0.78, 0, -3.38]]}, {"site": "Se5", "mean": -2.5, "tensor": [[-3.18, 0, -0.37], [0, -3.05, 0], [-0.2, 0, -1.25]]}, {"site": "Se6", "mean": -3.05, "tensor": [[-3.78, 0, 0.19], [0, -3.14, 0], [-0.89, 0, -2.22]]}], "infrared_active_frequencies_cm-1": [13, 32, 37, 52, 54, 64, 75, 77, 82, 88, 97, 104, 111, 116, 119, 134, 139, 141, 150, 158, 159, 162, 167, 185, 188, 206, 218], "permittivity_that_each_adds": [4.22, 1.88, 0.03, 1.3, 1.18, 1.73, 2.96, 7.63, 0.75, 0.21, 1.28, 1.09, 1.85, 0.25, 3.24, 0.01, 0.44, 0.89, 0.94, 0.29, 0.14, 0.85, 0.16, 0.28, 0.09, 0.01, 0.23], "other_optical_frequencies_cm-1": [25, 37, 40, 41, 43, 50, 56, 71, 82, 83, 90, 95, 103, 109, 112, 120, 125, 126, 141, 146, 153, 156, 158, 161, 163, 173, 182, 190, 199, 211], "highest_polar_longitudinal_frequency_cm-1": 230}, "ground_state": {"method": "r²SCAN+rVV10", "program": "dft", "energy_above_hull_meV_per_atom": 85, "magnetic_order": "none"}, "notes_on_the_results": {"notes": ["The least direct gap is only 1.13 eV in r²SCAN+rVV10, whose gaps are usually too narrow, and spin–orbit coupling is left out, so the electronic permittivity and the figures that follow from it may be far off.", "Of the 33.9 that the ions add to the mean permittivity, 7.63 comes from the vibration at 77 cm⁻¹ (kinetic energy 67% Se and 29% Bi), 4.22 from that at 13 cm⁻¹ (62% Bi and 37% Se) and 3.24 from that at 119 cm⁻¹ (66% Se, 23% Sc and 11% Bi). The polar vibrations' mean frequency, weighted by what each adds and taken over inverse squares, is 33 cm⁻¹.", "The lowest optical vibration's kinetic energy is 62% Bi and 37% Se, and the highest one's 66% Sc and 27% Se.", "The lowest frequency is too near zero to tell whether the crystal would distort, since for such a vibration a real one under 20 cm⁻¹ can't be told from an imaginary one.", "Spin–orbit coupling more than halves the gap in r²SCAN+rVV10, so these values, which leave it out, may be far off.", "The structure's symmetry forbids piezoelectricity."]}, "run_times": {"this_property": ["r²SCAN+rVV10 finite-difference Γ-point phonons with their ground state (20 atoms, 48 k-points): 20 s on one H100 GPU.", "r²SCAN+rVV10 finite-difference Γ-point phonons with their ground state (20 atoms, 180 k-points): 27 min on 16 vCPUs (AMD EPYC).", "r²SCAN DFPT permittivity and Born charges with their ground state (20 atoms, 48 k-points, further k-points of its own for the field's response): 6.3 min on 16 vCPUs (AMD EPYC).", "Together these used 8.8 vCPU-hours and 20 s of an H100."]}}